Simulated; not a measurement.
{"formula": "MnPt2Cu6", "space_group": "C2/m", "property": "magnetic moments under pressure", "method": {"name": "r²SCAN, from cells of slightly less and more volume with the shape and atoms relaxed, at 0 K", "program": "dft", "known_error": "In our tests of r²SCAN on three strongly magnetic metals, the net moment's fall with pressure was within 12% of the measured one in two of them, but three times too small in YFe₂, and in 29 crystals whose d ln m/d ln V was 1 or more, another meta-GGA found no magnetic order in half, and typically differed by a factor of two in the rest."}, "notes": ["The values leave out spin–orbit coupling.", "The remaining notes are on the crystal's structure and ground state.", "r²SCAN can give a metal moments that are too large, or that the real one lacks, and can choose the wrong order."], "values": {"log_moment_slope_with_log_volume": 0.35, "hydrostatic_bulk_modulus_GPa": 175}, "structure": {"cell": {"a": 11.077, "b": 3.67, "c": 5.919, "beta": 108.1}, "sites": [["Mn", "2a", 0, 0, 0], ["Pt", "4i", 0.4441, 0, 0.6726], ["Cu", "4i", 0.1172, 0, 0.6713], ["Cu", "4i", 0.2259, 0, 0.3324], ["Cu", "4i", 0.3266, 0, 0.9992]], "relaxed_in": "r²SCAN", "starting_structure": "a calculated one from the Alexandria database"}, "ground_state": {"method": "r²SCAN", "program": "dft", "energy_above_hull_meV_per_atom": 47, "magnetic_order": "antiferromagnetic"}, "notes_on_the_results": {"notes": ["With 2% less and more volume (steps of 0.02 in ln V), and the shape and atoms relaxed, in the same magnetic order, the pressure changes by +3.67 and −3.31 GPa, which is a bulk modulus of 175 GPa. Each 1% of volume changes a by 0.36%, b by 0.34% and c by 0.31%, and the angles too.", "The integral of the spin density's size, which is 0.54 μB per atom, changes by −0.71% when squeezed and by +0.67% when stretched, so d ln m/d ln V is 0.35."]}, "run_times": {"this_property": ["r²SCAN relaxation in a fixed cell, 7 runs (18 atoms, 450 k-points, spin-polarised): from 73 s (1 step) to 3.0 min (3 steps) on 16 vCPUs (Intel Xeon), summing to 16 min."]}}